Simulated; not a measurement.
{"step": "AlCl2* → AlCl* + Cl*", "face": "Al₃Ti(110)", "about": "Part of a network of reactions for the thermal atomic layer deposition of Al3Ti on itself. The slab was cut from the crystal at rev-vdW-DF2's lattice (a = 3.833, c = 8.610 Å), and is 8.1 Å thick, with its lowest 57% of atoms held and Al outermost. In rev-vdW-DF2 it had the lowest surface energy of 23 endings of 9 low-index faces that aren't polar, each in its smallest cell, at chemical potentials midway between those of the film's equilibria with its two neighbouring solids. In rev-vdW-DF2's tests of this slab with Cl, CO and an adatom, a finer k-mesh than the energies' moved an energy of adsorption by up to 0.03 eV (1.9%), a wider cell (where the site was the same) by 0.007 eV (0.5%), and more held layers by 0.07 eV (4.5%), where the percentages are of those energies' mean size.", "method": "Plane-wave PAW DFT in our DFT code. rev-vdW-DF2 made the structures and vibrations, from starts that learned potentials proposed, and r²SCAN+rVV10, optB88-vdW and RPBE are single points on those structures. optB88-vdW is close kin to rev-vdW-DF2, so their agreement shows little, and RPBE has no dispersion, so it binds large fragments too weakly. A star marks what is adsorbed. Each fragment is alone in its cell on a clean face, where a film that grows is crowded and rough. Energies are electronic, with no zero-point energy unless they say so. The slab is Al66Ti18, with its lowest 48 atoms held, in a cell of 1.40 nm² by 25 Å, with a dipole correction. Its k-mesh is 2×2 shifted for structures and 3×3 shifted for energies, which are extrapolated from a Gaussian smearing of 0.2 eV. Each energy had a search for lower electronic states. rev-vdW-DF2's also tested for a magnet, and the other methods have spin only where it found one. Wavenumbers are with the slab held still, so by the reduced mass the stretch of a bond to one of its atoms is too low, by up to about half where that atom is much the lighter. Reactants and products are each at their lowest found, and apart, from runs that aren't among those timed here. Atoms count as bonded within 1.22 times the sum of their covalent radii plus 0.1 Å, and hollows of different stacking aren't told apart.", "search": "The learned potential PET-MAD began 18 scans and 40 guesses with the bonds half made, and refined the lowest, which it also tried at 24 other places. Another learned potential climbed from 32 copies of the lowest tops. DFT tried 2 of the lowest paths, and a lower one may exist. Moves between sites and conformers are taken to be faster than the step. One calculator jumped between all these structures, which is the likely cause of any warning on its trajectory's energy.", "known_errors": ["Against 15 barriers of small molecules on Ru, Rh, Ir and NiAl, derived from measurements (three are those of functionals that match molecular beams, one of them RPBE), the mean absolute error was 0.41 eV (46% of the mean size) in rev-vdW-DF2, 0.50 (55%) in r²SCAN+rVV10, 0.35 (39%) in optB88-vdW and 0.16 (18%) in RPBE. On average rev-vdW-DF2 put the 7 from the gas 0.56 eV (77%) too low, the 5 splittings on the surface 0.29 eV (31%) too low and the 3 recombinations 0.28 eV (22%) too high. In rev-vdW-DF2, 29 differences between them of over 0.2 eV (0.87 on average) were 58% off, and 86% had the right sign. So rev-vdW-DF2 missed our pass mark (0.2 eV and 25%, with differences under 50% off and 85% right in sign). RPBE met it. Trends between faces are barely tested. No measured case had a halogen, a precursor or a large ligand, or was on Mo or a silicide.", "In all 26 whole reactions that were checked against tabulated enthalpies (of metal halides, carbonyls and RuO₄), all four methods put the way from the gaseous precursor to the film too far uphill, by a mean 1.6 to 1.9 eV a molecule (47% to 57% of the mean size). Their spread doesn't show this error, and how it's shared among the steps is unknown.", "A random 162 steps were searched again on PET-MAD alone, about three times as hard and from another seed. In rev-vdW-DF2 its top was over 0.1 eV lower (about 14% of a typical barrier) in 24, and that much higher in 11. Only 10 of the lower ones were converged saddles that lead to the products, and those were at most 0.5 eV lower.", "As a test of the program alone, VASP made r²SCAN+rVV10 single points on the same structures for 1099 steps of smaller fragments without spin. Its barriers differed from our DFT code's by a mean 0.004 eV (0.6% of their mean size), and by at most 0.03."], "outcome": "The top is a saddle that was converged on DFT's forces, with a negative curvature along its mode. DFT relaxations from its two sides gave the structures before and after it. Those could stop at 0.05 eV/Å, so either may be a shelf and no true minimum.", "top_above_the_reactants_eV": {"rev-vdW-DF2": 0.36, "r²SCAN+rVV10": 0.4, "optB88-vdW": 0.36, "RPBE": 0.33, "range": "0.07 eV, 19% of their mean size (0.04 eV without RPBE)"}, "reaction_energy_eV": {"rev-vdW-DF2": 0.34, "r²SCAN+rVV10": 0.35, "optB88-vdW": 0.34, "RPBE": 0.27, "range": "0.08 eV, 25% of their mean size (0.01 eV without RPBE)", "signs": "agree"}, "rates": {"about": "By transition-state theory, at kT/h over the highest in free energy of the top and the two sides, with no tunnelling, diffusion or count of equivalent paths. Where two fragments meet, a constant is per site, and is to be multiplied by both coverages. The adsorbate's atoms vibrate harmonically on a rigid slab, with imaginary modes and those under 50 cm⁻¹ raised to that, which understates the entropy of what is loosely bound.", "°C": [200, 300, 400], "forward": {"rev-vdW-DF2_zero_point_change_to_the_top_eV": -0.01, "rev-vdW-DF2_prefactor_over_the_top_at_300_°C_per_s": "3.8e+12", "log10_rate_constant_per_s": {"rev-vdW-DF2": [8.8, 9.5, 10.0], "r²SCAN+rVV10": [8.5, 9.2, 9.7], "optB88-vdW": [8.9, 9.5, 10.0], "RPBE": [9.1, 9.8, 10.2], "range": [0.6, 0.6, 0.5], "range_without_RPBE": [0.4, 0.3, 0.3]}}, "backward": {"rev-vdW-DF2_zero_point_change_to_the_top_eV": 0.0, "rev-vdW-DF2_prefactor_over_the_top_at_300_°C_per_s": "2.3e+12", "log10_rate_constant_per_s": {"rev-vdW-DF2": [12.2, 12.2, 12.2], "r²SCAN+rVV10": [11.9, 12.0, 12.0], "optB88-vdW": [12.2, 12.2, 12.3], "RPBE": [11.7, 11.8, 11.9], "range": [0.5, 0.4, 0.4], "range_without_RPBE": [0.3, 0.2, 0.3]}}}, "in_rev-vdW-DF2": {"apart": {"AlCl2*": "Al to 4 Al and 1 Ti; Cl to 1 Al", "AlCl*": "Al to 4 Al and 1 Ti", "Cl*": "Cl to 2 Al"}, "along_the_path": {"before": {"eV_against_the_top_on_the_structures_mesh": -0.36, "parting_Al1–Cl3_Å": 2.3, "bonded": "Al to 4 Al and 1 Ti; Cl to 1 Al"}, "top": {"eV_against_the_top_on_the_structures_mesh": 0.0, "parting_Al1–Cl3_Å": 3.19, "bonded": "Al to 4 Al and 1 Ti; Cl to 2 Al"}, "after": {"eV_against_the_top_on_the_structures_mesh": -0.05, "parting_Al1–Cl3_Å": 3.64, "bonded": "Al to 4 Al and 1 Ti; Cl to 2 Al"}}, "at_the_top": {"bonds_to_the_slab_Å": {"Al1–Ti(s)": [2.55], "Al1–Al(s)": [2.89, 2.9, 2.91, 2.93], "Cl3–Al(s)": [2.29, 2.82]}, "own_bonds_Å": {"Al1–Cl2": 2.12}, "bader_charge_e": -1.0, "bader_charges_e": {"Al1": 0.64, "Cl2": -0.8, "Cl3": -0.83}, "work_function_eV": {"clean": 4.3, "with_it": 4.75}, "d_band_centre_of_the_bonded_atoms_when_clean_eV": 1.23, "largest_move_of_a_slab_atom_Å": 0.1, "wavenumbers_cm-1": "72i 37 57 59 109 166 174 242 527", "structure_Å": "Al1 0.00 0.00 1.28; Cl2 -0.48 0.21 3.33; Cl3 2.35 -1.96 2.15; Ti(s) 0.07 -0.03 -1.27; Al(s) 1.47 2.16 -0.02; Al(s) -1.33 -2.23 -0.02; Al(s) -1.33 2.19 -0.04; Al(s) 1.45 -2.24 0.06; Al(s) 4.17 -2.18 0.01"}}, "run_times": ["a search for a fragment's poses with the learned potential PET-MAD (87 atoms): 389 s on 16 vCPUs (Intel Xeon).", "a search for a step's saddles with the learned potential PET-MAD (87 atoms): 633 s on 16 vCPUs (AMD EPYC).", "rev-vdW-DF2 search for a saddle and its ends in our DFT code, with the learned potential PET-MAD choosing the steps (87 atoms): 541 s on 16 vCPUs (AMD EPYC).", "rev-vdW-DF2 relaxation of a slab in our DFT code (84 atoms): 22 s on 16 vCPUs (AMD EPYC).", "rev-vdW-DF2 single point on a slab in our DFT code, with a search for lower electronic states, 3 runs (84 to 87 atoms): 16 to 268 s each on 16 vCPUs (AMD EPYC, Intel Xeon).", "r²SCAN+rVV10 single point on a slab in our DFT code, with a search for lower electronic states, 2 runs (84 to 87 atoms): 87 to 258 s each on 16 vCPUs (AMD EPYC, Intel Xeon).", "optB88-vdW single point on a slab in our DFT code, with a search for lower electronic states, 2 runs (84 to 87 atoms): 23 to 33 s each on 16 vCPUs (AMD EPYC).", "RPBE single point on a slab in our DFT code, with a search for lower electronic states, 2 runs (84 to 87 atoms): 21 to 31 s each on 16 vCPUs (AMD EPYC).", "searches for saddles and their ends with a learned potential, and not DFT (87 atoms): 29 s on one shared H100.", "rev-vdW-DF2 force constants of an adsorbate by finite differences in our DFT code (87 atoms): 564 s on 16 vCPUs (Intel Xeon)."]}